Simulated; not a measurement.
{"formula": "GeNF", "space_group": "Cmc2_1", "property": "electronic permittivity and Born charges", "method": {"name": "HSE06 perturbation theory, with the ions held, on the structure from r²SCAN+rVV10", "program": "dft", "known_error": "In our tests of HSE06 on 19 crystals without moments, the electronic permittivity was typically 2% from the measured one, and at worst 35% too low."}, "notes": ["The indices and the reflectance, at normal incidence, hold well below the gap and above the vibrations, and the polarisability is by Clausius and Mossotti's relation. A single permittivity is a mean over directions, and the single index and the reflectance follow from the mean electronic permittivity. The principal indices are listed lowest first, and the birefringence is their spread.", "Tensors have x along a and y in the plane of a and b, and a Born tensor is that of the atom at its site's listed position, with a row for each direction of the field.", "The structure's stability wasn't tested in HSE06.", "The remaining notes are on the crystal's structure and ground state.", "The gap in r²SCAN+rVV10 is typically 20 to 30% too narrow, by our tests."], "caution": "The crystal's structure or ground state is in some doubt; see the notes after the results.", "structure": {"cell": {"a": 3.056, "b": 9.644, "c": 5.147}, "sites": [["Ge", "4a", 0, 0.1917, 0], ["N", "4a", 0, 0.2692, 0.3258], ["F", "4a", 0, 0.0159, 0.0668]], "relaxed_in": "r²SCAN+rVV10", "starting_structure": "a calculated one from the Alexandria database"}, "values": {"electronic_permittivity": 3.24, "refractive_index": 1.8, "principal_refractive_indices": [1.625, 1.869, 1.891], "birefringence": 0.265, "reflectance_below_the_gap": 0.082, "electronic_polarisability_Å3_per_formula_unit": 3.87, "electronic_permittivity_tensor": [[3.58, 0, 0], [0, 2.64, 0], [0, 0, 3.49]], "born_charges_e": [{"site": "Ge", "mean": 3.29, "tensor": [[3.56, 0, 0], [0, 2.74, 0.24], [0, 0.35, 3.58]]}, {"site": "N", "mean": -2.24, "tensor": [[-2.8, 0, 0], [0, -1.18, -0.32], [0, -0.46, -2.75]]}, {"site": "F", "mean": -1.05, "tensor": [[-0.76, 0, 0], [0, -1.56, 0.16], [0, 0.13, -0.83]]}]}, "ground_state": {"method": "r²SCAN+rVV10", "program": "dft", "energy_above_hull_meV_per_atom": 29, "magnetic_order": "none"}, "notes_on_the_results": {"notes": ["Light that passes straight through the layers has indices of 1.869 and 1.891, which differ by 0.021.", "The remaining notes are on the crystal's structure and ground state.", "In a separate calculation of its elastic constants at 0 K, a strain lowered the structure's energy, so it came out mechanically unstable. These values are for it undistorted.", "The crystal lies 29 meV per atom above another structure of this formula, one from our own calculations in space group Pca2_1."]}, "run_times": {"this_property": ["HSE06 single point (6 atoms, 45 k-points): 10 s on 16 vCPUs (Intel Xeon).", "HSE06 DFPT permittivity and Born charges with their ground state (6 atoms, 45 k-points, further k-points of its own for the field's response): 92 s on 16 vCPUs (Intel Xeon).", "Together these used 27 vCPU-minutes."]}}